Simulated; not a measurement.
{"formula": "Be2Sn2AsP3", "space_group": "C2", "property": "infrared spectrum", "method": {"name": "r²SCAN, from the harmonic vibrations at Γ and the Born charges", "program": "dft", "known_error": "In our tests of r²SCAN on 200 measured infrared and Raman lines of 41 crystals, half of the frequencies were within 1.6% and nine in ten within 7%, soft ones worst, but no intensity was compared with a measurement."}, "notes": ["By symmetry, the optical modes are 10A + 11B, seen in both Raman and infrared spectra.", "Only a few kinds of bond are examined in naming a mode's motion, so it may also stretch others.", "The lines are at their harmonic, transverse frequencies. Stability away from Γ wasn't calculated. Intensities are areas, averaged over directions and for a mole of the formula as it's written. A relative one has the largest as 100. Brackets give the direction of the field that is absorbed. Only the main shares of the kinetic energy are given.", "The values leave out spin–orbit coupling."], "caution": "Some of these results are doubtful; see the notes after them.", "values": {"infrared_active_lines": 21, "strongest_line_cm-1": 562, "its_intensity_km_per_mol": 651, "total_intensity_km_per_mol": 2432, "highest_polar_longitudinal_frequency_cm-1": 581, "lines": [{"frequency_cm-1": 99, "symmetry": "B (⊥ b)", "relative_intensity": 0, "raman_active": true, "kinetic_energy": "Sn 73%"}, {"frequency_cm-1": 100, "symmetry": "A (∥ b)", "relative_intensity": 0, "raman_active": true, "kinetic_energy": "Sn 76%"}, {"frequency_cm-1": 131, "symmetry": "A (∥ b)", "relative_intensity": 0, "raman_active": true, "kinetic_energy": "Sn 82%"}, {"frequency_cm-1": 143, "symmetry": "B (⊥ b)", "relative_intensity": 9, "raman_active": true, "kinetic_energy": "As 57%, Sn 28%"}, {"frequency_cm-1": 184, "symmetry": "B (⊥ b)", "relative_intensity": 15, "raman_active": true, "kinetic_energy": "P 55%, Sn 19%, Be 16%"}, {"frequency_cm-1": 204, "symmetry": "A (∥ b)", "relative_intensity": 15, "raman_active": true, "kinetic_energy": "P 67%, Sn 17%, Be 16%"}, {"frequency_cm-1": 227, "symmetry": "A (∥ b)", "relative_intensity": 2, "raman_active": true, "kinetic_energy": "As 63%, Sn 31%"}, {"frequency_cm-1": 232, "symmetry": "B (⊥ b)", "relative_intensity": 4, "raman_active": true, "kinetic_energy": "As 69%, Sn 23%"}, {"frequency_cm-1": 290, "symmetry": "B (⊥ b)", "relative_intensity": 10, "raman_active": true, "kinetic_energy": "P 75%"}, {"frequency_cm-1": 306, "symmetry": "B (⊥ b)", "relative_intensity": 4, "raman_active": true, "kinetic_energy": "P 74%, Sn 18%"}, {"frequency_cm-1": 309, "symmetry": "A (∥ b)", "relative_intensity": 4, "raman_active": true, "kinetic_energy": "P 86%"}, {"frequency_cm-1": 331, "symmetry": "A (∥ b)", "relative_intensity": 4, "raman_active": true, "kinetic_energy": "P 83%"}, {"frequency_cm-1": 332, "symmetry": "A (∥ b)", "relative_intensity": 9, "raman_active": true, "kinetic_energy": "P 82%"}, {"frequency_cm-1": 339, "symmetry": "B (⊥ b)", "relative_intensity": 5, "raman_active": true, "kinetic_energy": "P 94%"}, {"frequency_cm-1": 347, "symmetry": "B (⊥ b)", "relative_intensity": 19, "raman_active": true, "kinetic_energy": "P 88%"}, {"frequency_cm-1": 471, "symmetry": "A (∥ b)", "relative_intensity": 17, "raman_active": true, "kinetic_energy": "Be 93%", "motion": "stretches Be–As and Be–P"}, {"frequency_cm-1": 473, "symmetry": "B (⊥ b)", "relative_intensity": 7, "raman_active": true, "kinetic_energy": "Be 90%", "motion": "stretches Be–P"}, {"frequency_cm-1": 519, "symmetry": "B (⊥ b)", "relative_intensity": 83, "raman_active": true, "kinetic_energy": "Be 85%", "motion": "stretches Be–P and Be–As"}, {"frequency_cm-1": 526, "symmetry": "A (∥ b)", "relative_intensity": 52, "raman_active": true, "kinetic_energy": "Be 82%, P 17%", "motion": "stretches Be–P"}, {"frequency_cm-1": 550, "symmetry": "A (∥ b)", "relative_intensity": 15, "raman_active": true, "kinetic_energy": "Be 91%", "motion": "stretches Be–P"}, {"frequency_cm-1": 562, "symmetry": "B (⊥ b)", "relative_intensity": 100, "raman_active": true, "kinetic_energy": "Be 78%, P 22%", "motion": "stretches Be–P"}]}, "structure": {"cell": {"a": 12.241, "b": 5.459, "c": 5.459, "beta": 116.31}, "sites": [["Be", "4c", 0.1285, 0, 0.3872], ["Sn", "4c", 0.1259, 0.5118, 0.872], ["As", "2a", 0, 0.2001, 0], ["P", "2b", 0, 0.8081, 0.5], ["P", "4c", 0.2499, 0.2562, 0.7005]], "relaxed_in": "r²SCAN", "starting_structure": "a calculated one from the Open Quantum Materials Database"}, "ground_state": {"method": "r²SCAN", "program": "dft", "energy_above_hull_meV_per_atom": 6, "magnetic_order": "none"}, "notes_on_the_results": {"notes": ["The second strongest line, at 519 cm⁻¹, is 83% as strong as the strongest, so a small error could make them change places.", "The Born charges, as means over directions and each element's atoms, are 1.19 for Be, 2.44 for Sn, −1.58 for As and −1.90 for P. A line's dipole needn't follow from the mean Born charges, since their principal values run from −2.02 to −1.34 for As.", "The remaining notes are on the crystal's structure and ground state.", "At its size, the gap in r²SCAN is typically 20 to 40% too narrow, by our tests, and can be under half the real one."]}, "run_times": {"this_property": ["r²SCAN DFPT Γ-point phonons, permittivity and Born charges with their ground state (8 atoms, 128 k-points, 432-point k-mesh for the density and further k-points of its own for the field's response): 77 s on 16 vCPUs (AMD EPYC)."]}}